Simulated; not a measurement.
{"formula": "HfHTeBr", "space_group": "R3m", "property": "electric field gradients and quadrupole couplings", "method": {"name": "r²SCAN+rVV10", "program": "dft", "known_error": "In our tests on 74 crystals, 83 quadrupole couplings of various elements lay typically 10% from the measured ones, and within 25% four times in five, though small ones can be far off."}, "notes": ["The gradients are for atoms at rest. Vzz is the tensor's principal value of largest size. A coupling is the size of eQVzz/h, for the isotope's tabulated quadrupole moment Q (Stone, IAEA, INDC(NDS)-0833, 2021).", "Spin–orbit coupling is left out, which can move the gradients at and beside Hf and Te. In our tests it moved some heavy elements' by next to nothing, and Bi's in Bi₂Se₃ by over half.", "Our tests had no ²H.", "The remaining notes are on the crystal's structure and ground state.", "The gap in r²SCAN+rVV10 is typically 20 to 30% too narrow, by our tests.", "With spin–orbit coupling a gap in r²SCAN+rVV10 is usually too narrow, so it needn't be nearer the real one than the gap without."], "values": {"sites": {"Hf": {"Vzz_1e21_V_per_m2": 3.47, "asymmetry": 0.0, "isotope": "177Hf", "quadrupole_coupling_size_MHz": 283, "highest_NQR_line_MHz": 60.6}, "H": {"Vzz_1e21_V_per_m2": -0.55, "asymmetry": 0.0, "isotope": "2H", "quadrupole_coupling_size_MHz": 0.038, "highest_NQR_line_MHz": 0.028}, "Te": {"Vzz_1e21_V_per_m2": -3.42, "asymmetry": 0.0}, "Br": {"Vzz_1e21_V_per_m2": 5.52, "asymmetry": 0.0, "Vzz_axis": "along c", "isotope": "79Br", "quadrupole_coupling_size_MHz": 41.2, "highest_NQR_line_MHz": 20.6}}}, "structure": {"cell": {"a": 3.649, "c": 21.648}, "sites": [["Hf", "3a", 0, 0, 0], ["H", "3a", 0, 0, 0.3349], ["Te", "3a", 0, 0, 0.577], ["Br", "3a", 0, 0, 0.7533]], "relaxed_in": "r²SCAN+rVV10", "starting_structure": "a calculated one from the Alexandria database"}, "ground_state": {"method": "r²SCAN+rVV10", "program": "dft", "energy_above_hull_meV_per_atom": 0, "magnetic_order": "none"}, "notes_on_the_results": {"notes": ["By Löwdin's projections, Br's p orbital along the axis of Vzz holds 1.72 electrons, and the two across it 1.77 each on average. These counts move charge from anions to cations, so they compare only between sites with like neighbours, and to about 0.03 electron. In our tests an imbalance of under 0.2 electron followed the gradient poorly."]}, "run_times": {"this_property": ["r²SCAN+rVV10 single point with electric field gradients (4 atoms, 500 k-points): 12 s on 4 vCPUs (Intel Xeon).", "r²SCAN+rVV10 single point (4 atoms, 500 k-points): 13 s on 4 vCPUs (Intel Xeon).", "Together these used 1.7 vCPU-minutes."]}}